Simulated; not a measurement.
{"formula": "Cu4Ga3AlSe8", "space_group": "P1", "property": "relaxed structure and formation energy", "method": {"name": "r²SCAN", "program": "dft", "known_error": "On compounds other than oxides and halides in our tests, it missed measured formation enthalpies by 0.06 eV per atom and volumes by 1.6% on average. Its competing phases and elements may have used any of our builds. Put on one zero, their energies agreed within 0.13 meV per atom in nine of ten, but about one magnetic run in fifty ended in another state."}, "notes": ["A learned potential took the relaxation's first steps, and DFT finished it. No distortion of lower symmetry was looked for, except any that an order of spins or orbitals brings, so the crystal may be unstable against one.", "The hull is built from a list of measured and predicted phases of these elements, in the same method. Most of those were relaxed by a learned potential and then loosely by DFT, which in a few left the potential's cell as it was.", "In our tests the cohesive energies of 22 transition metals missed by 0.4 eV per atom on average, and a compound carries its elements' errors in proportion.", "A label such as Cu1 counts that element's sites, in the structure's order.", "The formation energy is relative to fcc Cu, α-Ga, fcc Al and trigonal Se.", "Our list of phases has no other structure of this formula, so none was compared.", "r²SCAN puts Cu's and Ag's filled d levels too high, so such a compound's gap is typically 0.6 to 1.1 eV too narrow, and can close."], "caution": "Some of these results are doubtful; see the notes after them.", "values": {"formation_energy_eV_per_atom": -0.619, "energy_above_hull_meV_per_atom": 1, "cohesive_energy_eV_per_atom": 3.61, "band_gap_eV": 0.77, "density_g_per_cm3": 5.35, "volume_Å3_per_atom": 21.76, "magnetic_order": "none", "dimensions_of_bonding": 3, "is_polar": true, "nearest_neighbours_Å": {"Cu–Se": 2.4, "Al–Se": 2.41, "Ga–Se": 2.43}, "neighbours": {"Cu1, Cu2, Cu3 and Cu4": "4 Se at 2.40 to 2.42 Å [CuSe₄ tetrahedron]", "Ga1, Ga2 and Ga3": "4 Se at 2.43 Å [GaSe₄ tetrahedron]", "Al": "4 Se at 2.41 Å [AlSe₄ tetrahedron]", "Se1, Se3, Se6 and Se8": "2 Cu at 2.40 to 2.41 Å and 2 Ga at 2.43 Å", "Se2, Se4, Se5 and Se7": "1 Al at 2.41 Å, 2 Cu at 2.41 to 2.42 Å and 1 Ga at 2.43 Å"}, "shortest_distances_of_other_pairs_Å": {"Cu–Al": 3.93, "Cu–Ga": 3.93, "Cu–Cu": 3.94, "Ga–Ga": 3.94, "Ga–Al": 3.94}, "lowest_mixture_of_other_formulas": [{"formula": "CuGaSe2", "space_group": "I-42d", "share_of_atoms": 0.75, "formation_energy_eV_per_atom": -0.575, "structure_is_from": "the Materials Project"}, {"formula": "CuAlSe2", "space_group": "I-42d", "share_of_atoms": 0.25, "formation_energy_eV_per_atom": -0.753, "structure_is_from": "the Materials Project"}], "energy_above_that_mixture_meV_per_atom": 1}, "structure": {"cell": {"a": 5.605, "b": 6.813, "c": 10.452, "alpha": 89.42, "beta": 74.45, "gamma": 65.71}, "sites": [["Cu", "1a", 0, 0, 0], ["Cu", "1a", 0.1232, 0.1251, 0.6245], ["Cu", "1a", 0.4986, 0.4992, 0.4999], ["Cu", "1a", 0.6257, 0.624, 0.1252], ["Ga", "1a", 0.3736, 0.3749, 0.8749], ["Ga", "1a", 0.7487, 0.7499, 0.7501], ["Ga", "1a", 0.8751, 0.8743, 0.3748], ["Al", "1a", 0.2499, 0.2493, 0.2497], ["Se", "1a", 0.0655, 0.812, 0.5624], ["Se", "1a", 0.1893, 0.9377, 0.1865], ["Se", "1a", 0.3076, 0.0626, 0.812], ["Se", "1a", 0.435, 0.1882, 0.4369], ["Se", "1a", 0.5621, 0.3117, 0.0637], ["Se", "1a", 0.688, 0.4356, 0.6857], ["Se", "1a", 0.8131, 0.5594, 0.3124], ["Se", "1a", 0.9346, 0.6895, 0.9395]], "relaxed_in": "r²SCAN", "before_relaxation": {"source": "a guess, made by putting other elements into another crystal's structure, and relaxing or resizing it with learned potentials", "space_group": "P1", "cell": {"a": 5.607, "b": 6.824, "c": 10.458, "alpha": 89.55, "beta": 74.46, "gamma": 65.75}, "sites": [["Cu", "1a", 0, 0, 0], ["Cu", "1a", 0.1248, 0.1241, 0.6245], ["Cu", "1a", 0.498, 0.5002, 0.5007], ["Cu", "1a", 0.6237, 0.6236, 0.1241], ["Ga", "1a", 0.3747, 0.3744, 0.8751], ["Ga", "1a", 0.7492, 0.7499, 0.7507], ["Ga", "1a", 0.8733, 0.8736, 0.3751], ["Al", "1a", 0.248, 0.2485, 0.2502], ["Se", "1a", 0.0641, 0.8122, 0.5622], ["Se", "1a", 0.1877, 0.9366, 0.1872], ["Se", "1a", 0.3083, 0.0623, 0.8125], ["Se", "1a", 0.4346, 0.1883, 0.437], ["Se", "1a", 0.5614, 0.3103, 0.0643], ["Se", "1a", 0.689, 0.435, 0.6862], ["Se", "1a", 0.8116, 0.5591, 0.312], ["Se", "1a", 0.9355, 0.6887, 0.9399]]}}, "notes_on_the_results": {"notes": ["Through their 4 Se, Cu1 and Cu3 each share corners with 4 Cu (Cu–Se–Cu 109 to 110°), 6 Ga and 2 Al. Through its 4 Se, Cu2 shares corners with 4 Cu (Cu–Se–Cu 109 to 110°), 7 Ga and 1 Al. Through its 4 Se, Cu4 shares corners with 4 Cu (Cu–Se–Cu 109 to 110°), 5 Ga and 3 Al. Through its 4 Se, Ga1 shares corners with 8 Cu, 3 Ga (Ga–Se–Ga 108°) and 1 Al. Through its 4 Se, Ga2 shares corners with 8 Cu and 4 Ga (Ga–Se–Ga 108°). Through its 4 Se, Ga3 shares corners with 8 Cu, 1 Ga (Ga–Se–Ga 108°) and 3 Al. Through its 4 Se, Al shares corners with 8 Cu and 4 Ga.", "The relaxed crystal is itself among the listed phases, one built by analogy with a form of Cu₄In₃AlSe₈.", "No moments survive from a start with parallel spins.", "Whether the band gap is direct is left open, since the calculated cell is nearly 2 copies of a smaller one, whose bands it folds together."]}, "run_times": {"relaxation_and_ground_state": ["The learned potential PET-MAD, first guess at the structure, which DFT may not use (16 atoms): 18 s on 4 vCPUs (Intel Xeon).", "r²SCAN single point, 3 runs (16 atoms): from 20 s (32 k-points, spin-polarised) to 26 s (126 k-points) on 16 vCPUs (AMD EPYC), summing to 70 s.", "r²SCAN relaxation (16 atoms, 60 k-points, 4 steps): 23 s on 16 vCPUs (AMD EPYC).", "r²SCAN single point with band energies, 2 runs (16 atoms, 80 k-points): 19 s (bands at 7 k-points) and 57 s (bands at 226 k-points) on 16 vCPUs (AMD EPYC).", "Together these used 46 vCPU-minutes."]}}